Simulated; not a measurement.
{"formula": "Ac2TiN3H", "space_group": "Immm", "property": "Bader charges", "method": {"name": "r²SCAN, with Bader's analysis of the density", "program": "our DFT code", "known_error": "In our tests on over 100 crystals, our DFT code's and VASP's mean charges of an element differed by 0.01 e in the median, and by about 0.3 e at most, in perchlorates, where our DFT code's match a calculation with all the electrons."}, "notes": ["Sites are numbered by element in the order of the structure's list, and are given only where an element's atoms differ by 0.05 e or more.", "A Bader charge is not an oxidation state: in a salt it's usually smaller, and in an alloy it also counts how the atoms share the space.", "Our own script averages the atoms' charges, and gives any maximum of the density on a bond between two like atoms of a non-metal or metalloid to those atoms.", "The values leave out spin–orbit coupling."], "caution": "The crystal's structure or ground state is in some doubt; see the notes after the results.", "structure": {"cell": {"a": 3.836, "b": 4.064, "c": 13.413}, "sites": [["Ac", "4i", 0, 0, 0.3532], ["Ti", "2a", 0, 0, 0], ["N", "2d", 0.5, 0, 0.5], ["N", "4i", 0, 0, 0.1547], ["H", "2b", 0, 0.5, 0.5]], "relaxed_in": "r²SCAN", "starting_structure": "a calculated one from the Alexandria database"}, "values": {"mean_charges_e": {"Ac": 1.99, "Ti": 1.96, "N": -1.77, "H": -0.64}, "charges_of_unlike_sites_e": {"N1": -1.69, "N2": -1.8}, "mean_basin_volumes_Å3": {"Ac": 21.8, "Ti": 8.0, "N": 15.3, "H": 7.1}}, "ground_state": {"method": "r²SCAN", "program": "our DFT code", "energy_above_hull_meV_per_atom": 4, "magnetic_order": "none"}, "notes_on_the_results": {"notes": ["The remaining notes are on the crystal's structure and ground state.", "In r²SCAN, a gap as narrow as this crystal's is often half the real one, or less."]}, "run_times": {"this_property": ["Our DFT code, r²SCAN single point with Bader charges (7 atoms, 392 k-points): 22 s on 4 vCPUs (Intel Xeon)."]}}